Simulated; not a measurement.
{"formula": "Ca2RuO4", "space_group": "P2_1/c", "property": "magnetic ground state among collinear orders", "method": {"name": "r²SCAN", "program": "dft", "known_error": "On oxides and halides that come out as metals without a U in our tests, it told rightly whether a magnet has a net moment or is an antiferromagnet in 25 of 44, and gave moments to 32 of 38 that have no magnetic order. Its competing phases and elements may have used one too. Put on one zero, their energies agreed within 0.13 meV per atom in nine of ten, but about one magnetic run in fifty ended in another state."}, "notes": ["The moments are spins alone, and a site's is that within a sphere whose radius is about 0.4 of its atom's shortest bond. That holds only a third to three quarters of a 4d or 5d ion's spin.", "A label such as O2 counts that element's sites, in the structure's order.", "Without a U, r²SCAN can turn an insulating oxide or halide with moments into a metal.", "r²SCAN can give a metal moments that are too large, or that the real one lacks, and can choose the wrong order."], "caution": "Some of these results are doubtful; see the notes after them.", "values": {"magnetic_order": "ferromagnetic", "kind_of_order_is_decided_in_this_method": true, "net_moment_μB_per_formula_unit": 2.0, "magnetisation_T": 0.27, "site_moments_μB": {"Ru": 1.12, "O2": 0.05, "O1": 0.18}, "spin_polarisation_at_fermi_level_percent": -100, "whole_band_gap_of_the_insulating_spin_eV": 1.63, "list_of_orders_from_another_structure_or_filling": [{"order": "parallel spins", "energy_meV_per_magnetic_atom": 0}, {"order": "spins opposed in none of the Ru–Ru pairs at 3.74 Å and all at 6.77 Å", "energy_meV_per_magnetic_atom": 2.8}, {"order": "spins opposed in 1/4 of the Ru–Ru pairs at 3.74 Å and 1/4 at 6.77 Å", "energy_meV_per_magnetic_atom": 37}, {"order": "spins opposed in half of the Ru–Ru pairs at 3.74 Å and 1/4 at 6.77 Å", "energy_meV_per_magnetic_atom": 77}, {"order": "spins opposed in all of the Ru–Ru pairs at 3.74 Å and half at 6.77 Å (0.9 μB on Ru)", "energy_meV_per_magnetic_atom": 172}]}, "measured": ["Measured on Ca2RuO4 (S-Pbca (insulating)): ordered moment 1.3 μB (for Ru, neutron powder diffraction)."], "structure": {"cell": {"a": 6.587, "b": 5.392, "c": 5.359, "beta": 112.57}, "sites": [["Ca", "4e", 0.3018, 0.0145, 0.6794], ["Ru", "2a", 0, 0, 0], ["O", "4e", 0.04, 0.6962, 0.8229], ["O", "4e", 0.3313, 0.0541, 0.1442]], "relaxed_in": "r²SCAN", "starting_structure": "a calculated one from the Materials Project"}, "ground_state": {"method": "r²SCAN", "program": "dft", "energy_above_hull_meV_per_atom": 24}, "notes_on_the_results": {"notes": ["By their coarse meshes of k-points, the list's energies can be several meV off.", "The runs in the list of orders had another structure, spin state or filling of the orbitals than the ground state, so their energies don't measure the coupling of its spins.", "The polarisation is averaged over about 0.1 eV, and is negative since it favours the minority spin.", "The crystal's relaxation began in space group Cmce with 14 atoms in the primitive cell, and didn't keep that symmetry.", "The pairs that O bridges at over 140° are Ru–O–Ru at 3.80 Å (152°).", "This is the lowest state found from ten collinear starts. The list's distances and energies, per Ru, are from rougher runs with fewer k-points, on the structure to which parallel spins first relaxed. With the two compared states relaxed and with the full k-points, the best other state lies 6.4 meV per Ru higher. The gap depends on the magnetic order: on the k-points of the final runs in r²SCAN, an order with opposed spins at +6.4 meV per Ru has a gap of about 0.6 eV, where the given order has none. The list leaves out further states, from +79 up.", "Parallel spins gain 37 meV per Ru by a distortion that changes the crystal's symmetry, to which an opposed order led, and the comparison allows for that.", "It is a half-metal, with its gap in the majority spin.", "The ground state leaves out spin–orbit coupling, which is strong on Ru, and can change or remove the moments, and with them the order and any gap."]}}